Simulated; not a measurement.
{"material": "Pt(001) on HfSiO₄(100) (zircon structure)", "family": "metal films on oxides and halides", "design": {"metal": "Pt(001)", "substrate": "HfSiO4(100)"}, "interface": "Pt(001) on HfSiO₄(100) (zircon structure)", "metal_structure": "fcc", "model": "A clean film on a clean face, at 0 K. It is strained to a common cell with at least six of its atoms to a layer, and never to a smaller one or a multiple of that, even where the two lattices match, so it usually meets the face at many different sites. The work of adhesion is the work to part them, or twice the metal's surface energy if that is less. The contact angle follows from it by the Young–Dupré equation.", "method": "r²SCAN+rVV10 with PAW at 450 eV, in the DFT code. The learned potential PET-MAD searched for the face's reconstruction and the film's placing, and DFT relaxed the lowest that it found, with the ceramic's lower half held and the film's outer layers rigid. There is no dipole correction. Each material's crystal and surface energy, and an insulator's band edges, were calculated once beforehand, and aren't among this design's timed runs.", "check_against_measurements": {"summary": "The work of adhesion was compared with published wetting, mostly read at second hand (Harding 1970, Ogino 1973, Li 1992, Gladkikh 2015, and others). Nearly all is of liquid drops, whose works were divided by 0.78, the median ratio of the liquids' measured tensions to the calculated surface energies. On 46 pairs, changes were 0.73 J/m² off, against 0.84 for predicting none, but changes of substrate alone were no better than predicting none, and Fe, Co and Ni on silica came out about 1 J/m² too low. So the least change is supported only for a change of metal. A single contact angle, fitted to all pairs, does better, at 0.60. Pairs that reacted in the laboratory were left out, though some are allowed here, such as Ti on MgO. The angle was not scored, and the height and the barrier are unchecked. Three pairs that were found later, on Y₂O₃ and BaTiO₃, were missed by 0.4 to 0.6 J/m², and leave those figures nearly as they are. Only 16 of the listed crystals were compared, so the rest are unchecked, as are films of Sb, Bi and compounds.", "properties": {"work of adhesion": {"bar": "missed, with an error in a change of 0.73 J/m² where at most 0.45 was allowed, and 73% of signs right where 80% were needed", "least_change_taken_as_resolved": "0.8 J/m²"}}, "failed": {"a work of adhesion's change between two substrates": "an error in a change of 0.68 J/m², against a bar of 0.45 and 0.60 for predicting no change"}}, "work_of_adhesion_J_per_m2": 1.08, "work_to_part_J_per_m2": 1.08, "work_to_part_before_sides_relax_J_per_m2": 1.53, "work_to_part_by_PET_MAD_J_per_m2": 0.5, "contact_angle_degrees": 125, "metal_surface_energy_J_per_m2": 2.5, "ceramic_surface_energy_mean_of_both_faces_J_per_m2": 1.37, "first_layer_above_highest_ceramic_atom_angstrom": 1.8, "first_layer_to_nearest_ceramic_atom": {"Pt–O": {"least_angstrom": 2.08, "mean_angstrom": 2.69}, "Pt–Hf": {"least_angstrom": 2.93, "mean_angstrom": 3.48}, "Pt–Si": {"least_angstrom": 3.08, "mean_angstrom": 3.56}}, "area_angstrom2": 117.5, "film_principal_strains": [0.0657, -0.0462], "angle_as_laid_between_film_shortest_in_plane_bond_and_face_shortest_repeat_degrees": 41.4, "k_mesh": [3, 2, 1], "electron_barrier_with_HSE06_edges_eV": 3.59, "ceramic_HSE06_gap_on_its_mesh_eV": 7.3, "barrier_range_over_the_middle_atoms_eV": 0.47, "barrier_definition": "The bulk's HSE06 conduction edge, lined up on the electrostatic potential at the slab's middle atoms, less the slab's r²SCAN+rVV10 Fermi level. The range is the span of those atoms' line-ups. That span is between single sites of a thin, relaxed slab, and isn't the mean's error. In 101 test designs the innermost atoms alone moved the mean by at most about 0.25 eV.", "bulk_HSE06_and_r2SCAN_edges_seconds_on_16_CPUs": 36, "structure_relaxed_by_PET_MAD": {"cell_angstrom": [[5.964, 6.567, 0.0], [-11.928, 6.567, 0.0], [0.0, 0.0, 27.649]], "elements": ["O", "O", "O", "O", "O", "O", "Hf", "Hf", "Hf", "Si", "Si", "Si", "O", "O", "O", "O", "O", "O", "Hf", "Hf", "Hf", "Si", "Si", "Si", "O", "O", "O", "O", "O", "O", "O", "O", "O", "O", "O", "O", "O", "O", "O", "O", "O", "O", "Hf", "Hf", "Hf", "Si", "Si", "Si", "O", "O", "O", "O", "O", "O", "Hf", "Hf", "Hf", "Si", "Si", "Si", "O", "O", "O", "O", "O", "O", "O", "O", "O", "O", "O", "O", "O", "O", "O", "O", "O", "O", "Hf", "Hf", "Hf", "O", "O", "O", "Si", "Si", "Si", "O", "O", "O", "Hf", "Hf", "Hf", "Si", "Si", "Si", "O", "O", "O", "O", "O", "O", "O", "O", "O", "O", "O", "O", "Pt", "Pt", "Pt", "Pt", "Pt", "Pt", "Pt", "Pt", "Pt", "Pt", "Pt", "Pt", "Pt", "Pt", "Pt", "Pt", "Pt", "Pt", "Pt", "Pt", "Pt", "Pt", "Pt", "Pt", "Pt", "Pt", "Pt", "Pt", "Pt", "Pt", "Pt", "Pt", "Pt", "Pt", "Pt", "Pt", "Pt", "Pt", "Pt", "Pt", "Pt", "Pt", "Pt", "Pt", "Pt", "Pt", "Pt", "Pt", "Pt", "Pt", "Pt", "Pt", "Pt", "Pt", "Pt", "Pt", "Pt", "Pt", "Pt", "Pt"], "positions_angstrom": [[-3.484, 8.208, 5.5], [-9.448, 8.208, 5.5], [2.48, 8.208, 5.5], [-8.445, 4.925, 5.5], [3.483, 4.925, 5.5], [-2.481, 4.925, 5.5], [-6.773, 4.925, 6.723], [-6.773, 11.491, 6.723], [-0.808, 4.925, 6.723], [-2.275, 8.208, 6.557], [-8.239, 8.208, 6.557], [-2.275, 1.642, 6.557], [-1.126, 9.391, 6.553], [-7.09, 9.391, 6.553], [-1.126, 2.825, 6.553], [-1.126, 7.025, 6.553], [-7.09, 7.025, 6.553], [4.838, 7.025, 6.553], [-5.156, 8.208, 6.723], [0.808, 1.642, 6.723], [0.808, 8.208, 6.723], [-3.69, 11.491, 6.557], [2.274, 4.925, 6.557], [-3.69, 4.925, 6.557], [-10.803, 6.108, 6.553], [1.126, 6.108, 6.553], [-4.838, 6.108, 6.553], [-4.839, 10.308, 6.553], [1.126, 3.742, 6.553], [-4.839, 3.742, 6.553], [-3.259, 8.208, 7.901], [-9.224, 8.208, 7.901], [2.705, 8.208, 7.901], [-8.669, 4.925, 7.901], [3.259, 4.925, 7.901], [-2.705, 4.925, 7.901], [-6.311, 4.925, 8.747], [-6.311, 11.492, 8.747], [-0.346, 4.925, 8.747], [-5.618, 8.208, 8.747], [0.346, 1.642, 8.747], [0.346, 8.208, 8.747], [-3.728, 8.208, 9.956], [-9.692, 8.208, 9.956], [2.237, 8.208, 9.956], [-5.218, 11.492, 9.956], [0.746, 4.925, 9.956], [-5.218, 4.925, 9.956], [-10.108, 6.139, 9.956], [1.82, 6.139, 9.956], [-4.144, 6.139, 9.956], [-4.144, 10.277, 9.956], [1.82, 3.711, 9.956], [-4.144, 3.711, 9.956], [-8.201, 4.925, 9.956], [3.728, 4.925, 9.956], [-2.236, 4.925, 9.956], [-0.745, 8.208, 9.956], [-6.71, 8.208, 9.956], [-0.745, 1.642, 9.956], [-1.82, 9.423, 9.956], [-7.784, 9.423, 9.956], [-1.82, 2.856, 9.956], [-1.82, 6.994, 9.956], [-7.784, 6.994, 9.956], [4.144, 6.994, 9.956], [-6.282, 4.925, 11.2], [-6.303, 11.487, 11.168], [-0.328, 4.93, 11.184], [-5.634, 8.205, 11.181], [0.334, 1.645, 11.174], [0.318, 8.216, 11.201], [-3.295, 8.234, 12.039], [-9.263, 8.18, 12.018], [2.644, 8.221, 12.045], [-8.604, 4.922, 12.047], [3.294, 4.946, 12.014], [-2.659, 4.907, 12.052], [-6.725, 4.933, 13.285], [-6.709, 11.493, 13.193], [-0.745, 4.927, 13.236], [-1.162, 9.424, 13.331], [-7.113, 9.415, 13.21], [-1.133, 2.838, 13.257], [-2.248, 8.204, 13.293], [-8.213, 8.224, 13.262], [-2.237, 1.637, 13.26], [-1.14, 7.013, 13.257], [-7.121, 7.016, 13.312], [4.814, 6.994, 13.206], [-5.221, 8.216, 13.222], [0.736, 1.639, 13.204], [0.774, 8.215, 13.286], [-3.736, 11.501, 13.248], [2.246, 4.91, 13.263], [-3.707, 4.945, 13.306], [-10.795, 6.136, 13.194], [1.162, 6.124, 13.311], [-4.816, 6.136, 13.243], [-4.834, 10.298, 13.233], [1.148, 3.717, 13.211], [-4.801, 3.729, 13.332], [-3.423, 8.193, 14.421], [-9.382, 8.278, 14.382], [2.672, 8.183, 14.475], [-8.659, 4.978, 14.475], [3.421, 4.834, 14.369], [-2.548, 4.979, 14.451], [-4.101, 15.372, 16.296], [-1.831, 13.788, 16.442], [-0.027, 11.881, 16.204], [1.918, 10.132, 16.442], [-7.806, 15.138, 16.353], [-5.852, 13.351, 16.19], [-4.036, 11.397, 16.314], [-1.828, 9.808, 16.444], [0.083, 8.026, 16.241], [-9.95, 12.763, 16.445], [-7.598, 11.324, 16.242], [-5.93, 9.278, 16.228], [1.836, 13.935, 16.259], [4.13, 12.557, 16.272], [-5.915, 17.291, 16.212], [-3.932, 17.386, 18.234], [-1.907, 15.739, 18.24], [0.081, 13.934, 18.257], [2.046, 12.172, 18.237], [4.035, 10.464, 18.249], [-5.903, 15.266, 18.216], [-3.93, 13.464, 18.262], [-1.937, 11.757, 18.274], [0.05, 9.98, 18.308], [2.044, 8.208, 18.281], [-7.872, 13.079, 18.27], [-5.892, 11.304, 18.192], [-3.932, 9.506, 18.248], [-1.959, 7.775, 18.228], [0.027, 6.031, 18.254], [-3.92, 15.457, 20.186], [-1.932, 13.706, 20.186], [0.056, 11.955, 20.186], [2.044, 10.204, 20.186], [-7.896, 15.019, 20.186], [-5.908, 13.268, 20.186], [-3.92, 11.517, 20.186], [-1.932, 9.766, 20.186], [0.056, 8.015, 20.186], [-9.884, 12.83, 20.186], [-7.896, 11.079, 20.186], [-5.908, 9.328, 20.186], [2.044, 14.144, 20.186], [4.032, 12.392, 20.186], [-5.908, 17.208, 20.186], [-3.92, 17.427, 22.149], [-1.932, 15.676, 22.149], [0.056, 13.925, 22.149], [2.044, 12.174, 22.149], [4.032, 10.422, 22.149], [-5.908, 15.238, 22.149], [-3.92, 13.487, 22.149], [-1.932, 11.736, 22.149], [0.056, 9.985, 22.149], [2.044, 8.234, 22.149], [-7.896, 13.049, 22.149], [-5.908, 11.298, 22.149], [-3.92, 9.547, 22.149], [-1.932, 7.796, 22.149], [0.056, 6.045, 22.149]]}, "structure_relaxed_by_DFT": {"cell_angstrom": [[5.964, 6.567, 0.0], [-11.928, 6.567, 0.0], [0.0, 0.0, 27.649]], "elements": ["O", "O", "O", "O", "O", "O", "Hf", "Hf", "Hf", "Si", "Si", "Si", "O", "O", "O", "O", "O", "O", "Hf", "Hf", "Hf", "Si", "Si", "Si", "O", "O", "O", "O", "O", "O", "O", "O", "O", "O", "O", "O", "O", "O", "O", "O", "O", "O", "Hf", "Hf", "Hf", "Si", "Si", "Si", "O", "O", "O", "O", "O", "O", "Hf", "Hf", "Hf", "Si", "Si", "Si", "O", "O", "O", "O", "O", "O", "O", "O", "O", "O", "O", "O", "O", "O", "O", "O", "O", "O", "Hf", "Hf", "Hf", "O", "O", "O", "Si", "Si", "Si", "O", "O", "O", "Hf", "Hf", "Hf", "Si", "Si", "Si", "O", "O", "O", "O", "O", "O", "O", "O", "O", "O", "O", "O", "Pt", "Pt", "Pt", "Pt", "Pt", "Pt", "Pt", "Pt", "Pt", "Pt", "Pt", "Pt", "Pt", "Pt", "Pt", "Pt", "Pt", "Pt", "Pt", "Pt", "Pt", "Pt", "Pt", "Pt", "Pt", "Pt", "Pt", "Pt", "Pt", "Pt", "Pt", "Pt", "Pt", "Pt", "Pt", "Pt", "Pt", "Pt", "Pt", "Pt", "Pt", "Pt", "Pt", "Pt", "Pt", "Pt", "Pt", "Pt", "Pt", "Pt", "Pt", "Pt", "Pt", "Pt", "Pt", "Pt", "Pt", "Pt", "Pt", "Pt"], "positions_angstrom": [[-3.484, 8.208, 5.5], [-9.448, 8.208, 5.5], [2.48, 8.208, 5.5], [-8.445, 4.925, 5.5], [3.483, 4.925, 5.5], [-2.481, 4.925, 5.5], [-6.773, 4.925, 6.723], [-6.773, 11.491, 6.723], [-0.808, 4.925, 6.723], [-2.275, 8.208, 6.557], [-8.239, 8.208, 6.557], [-2.275, 1.642, 6.557], [-1.126, 9.391, 6.553], [-7.09, 9.391, 6.553], [-1.126, 2.825, 6.553], [-1.126, 7.025, 6.553], [-7.09, 7.025, 6.553], [4.838, 7.025, 6.553], [-5.156, 8.208, 6.723], [0.808, 1.642, 6.723], [0.808, 8.208, 6.723], [-3.69, 11.491, 6.557], [2.274, 4.925, 6.557], [-3.69, 4.925, 6.557], [-10.803, 6.108, 6.553], [1.126, 6.108, 6.553], [-4.838, 6.108, 6.553], [-4.839, 10.308, 6.553], [1.126, 3.742, 6.553], [-4.839, 3.742, 6.553], [-3.259, 8.208, 7.901], [-9.224, 8.208, 7.901], [2.705, 8.208, 7.901], [-8.669, 4.925, 7.901], [3.259, 4.925, 7.901], [-2.705, 4.925, 7.901], [-6.311, 4.925, 8.747], [-6.311, 11.492, 8.747], [-0.346, 4.925, 8.747], [-5.618, 8.208, 8.747], [0.346, 1.642, 8.747], [0.346, 8.208, 8.747], [-3.728, 8.208, 9.956], [-9.692, 8.208, 9.956], [2.237, 8.208, 9.956], [-5.218, 11.492, 9.956], [0.746, 4.925, 9.956], [-5.218, 4.925, 9.956], [-10.108, 6.139, 9.956], [1.82, 6.139, 9.956], [-4.144, 6.139, 9.956], [-4.144, 10.277, 9.956], [1.82, 3.711, 9.956], [-4.144, 3.711, 9.956], [-8.201, 4.925, 9.956], [3.728, 4.925, 9.956], [-2.236, 4.925, 9.956], [-0.745, 8.208, 9.956], [-6.71, 8.208, 9.956], [-0.745, 1.642, 9.956], [-1.82, 9.423, 9.956], [-7.784, 9.423, 9.956], [-1.82, 2.856, 9.956], [-1.82, 6.994, 9.956], [-7.784, 6.994, 9.956], [4.144, 6.994, 9.956], [-6.285, 4.925, 11.19], [-6.31, 11.488, 11.156], [-0.332, 4.928, 11.175], [-5.628, 8.205, 11.172], [0.341, 1.642, 11.162], [0.323, 8.213, 11.188], [-3.294, 8.237, 12.016], [-9.262, 8.175, 11.994], [2.644, 8.216, 12.023], [-8.603, 4.928, 12.021], [3.293, 4.952, 11.988], [-2.658, 4.9, 12.027], [-6.718, 4.937, 13.302], [-6.714, 11.494, 13.18], [-0.748, 4.917, 13.246], [-1.159, 9.43, 13.298], [-7.115, 9.422, 13.164], [-1.131, 2.834, 13.22], [-2.238, 8.208, 13.259], [-8.203, 8.226, 13.225], [-2.228, 1.629, 13.224], [-1.146, 7.004, 13.227], [-7.118, 7.017, 13.288], [4.823, 6.99, 13.168], [-5.212, 8.225, 13.228], [0.743, 1.634, 13.198], [0.769, 8.211, 13.303], [-3.738, 11.504, 13.211], [2.238, 4.908, 13.227], [-3.712, 4.946, 13.271], [-10.794, 6.139, 13.164], [1.159, 6.122, 13.29], [-4.808, 6.146, 13.212], [-4.833, 10.3, 13.193], [1.154, 3.708, 13.171], [-4.795, 3.724, 13.31], [-3.406, 8.214, 14.394], [-9.372, 8.277, 14.347], [2.696, 8.153, 14.452], [-8.666, 4.981, 14.443], [3.421, 4.841, 14.33], [-2.561, 4.971, 14.424], [-4.106, 15.347, 16.259], [-1.833, 13.78, 16.392], [-0.016, 11.882, 16.115], [1.899, 10.113, 16.378], [-7.813, 15.145, 16.296], [-5.88, 13.326, 16.167], [-4.04, 11.386, 16.27], [-1.811, 9.829, 16.375], [0.073, 8.028, 16.139], [-9.982, 12.746, 16.385], [-7.652, 11.283, 16.217], [-5.931, 9.266, 16.177], [1.847, 13.934, 16.221], [4.143, 12.552, 16.234], [-5.925, 17.268, 16.158], [-3.938, 17.376, 18.172], [-1.924, 15.728, 18.18], [0.071, 13.919, 18.205], [2.032, 12.157, 18.167], [4.023, 10.458, 18.186], [-5.915, 15.268, 18.174], [-3.942, 13.461, 18.2], [-1.943, 11.753, 18.205], [0.044, 9.972, 18.243], [2.034, 8.199, 18.206], [-7.88, 13.071, 18.203], [-5.904, 11.285, 18.153], [-3.933, 9.504, 18.18], [-1.956, 7.79, 18.159], [0.021, 6.037, 18.202], [-3.929, 15.452, 20.092], [-1.941, 13.701, 20.092], [0.047, 11.95, 20.092], [2.035, 10.199, 20.092], [-7.905, 15.014, 20.092], [-5.917, 13.263, 20.092], [-3.929, 11.512, 20.092], [-1.941, 9.761, 20.092], [0.047, 8.01, 20.092], [-9.893, 12.825, 20.092], [-7.905, 11.074, 20.092], [-5.917, 9.323, 20.092], [2.035, 14.139, 20.092], [4.023, 12.388, 20.092], [-5.917, 17.203, 20.092], [-3.929, 17.422, 22.054], [-1.941, 15.671, 22.054], [0.047, 13.92, 22.054], [2.035, 12.169, 22.054], [4.023, 10.418, 22.054], [-5.917, 15.233, 22.054], [-3.929, 13.482, 22.054], [-1.941, 11.731, 22.054], [0.047, 9.98, 22.054], [2.035, 8.229, 22.054], [-7.905, 13.044, 22.054], [-5.917, 11.293, 22.054], [-3.929, 9.542, 22.054], [-1.941, 7.791, 22.054], [0.047, 6.04, 22.054]]}, "run_times": ["search of a film's placings with PET-MAD (168 atoms): 105 s on 16 vCPUs (Intel Xeon).", "r²SCAN+rVV10 relaxation of a slab, 5 runs (60 to 168 atoms): 47 to 532 s each on 16 vCPUs (AMD EPYC, Intel Xeon).", "r²SCAN+rVV10 levels of a slab (168 atoms): 160 s on 16 vCPUs (AMD EPYC)."]}